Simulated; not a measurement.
{"formula": "In6GaBi2", "space_group": "C2/m", "property": "relaxed structure and formation energy", "method": {"name": "r²SCAN+rVV10", "program": "dft"}, "notes": ["The values with spin–orbit coupling rest on a further run, with no atom moved. All the others leave it out.", "The hull is built from a list of measured and predicted phases of these elements, in the same method. Most of those were relaxed by a learned potential and then loosely by DFT, which in a few left the potential's cell as it was.", "Without spin–orbit coupling, which lowers free atoms of Tl, Pb, Bi and Po, the cohesive energy is too high.", "The states at the Fermi level are averaged over about 0.1 eV.", "A label such as In1 counts that element's sites, in the structure's order.", "The formation energy is relative to fcc In, α-Ga and rhombohedral Bi.", "Our list of phases has no other structure of this formula, so none was compared."], "caution": "Some of these results are doubtful; see the notes after them.", "structure": {"cell": {"a": 13.069, "b": 4.388, "c": 9.93, "beta": 121.06}, "sites": [["In", "4i", 0.0163, 0, 0.6966], ["In", "4i", 0.343, 0, 0.0373], ["In", "4i", 0.3567, 0, 0.3984], ["Ga", "2a", 0, 0, 0], ["Bi", "4i", 0.341, 0, 0.7229]], "relaxed_in": "r²SCAN+rVV10", "before_relaxation": {"source": "a calculated one from the Alexandria database", "space_group": "C2/m", "cell": {"a": 12.182, "b": 5.1, "c": 9.703, "beta": 122.22}, "sites": [["In", "4i", 0.0098, 0, 0.6781], ["In", "4i", 0.3346, 0, 0.0725], ["In", "4i", 0.3412, 0, 0.4129], ["Ga", "2a", 0, 0, 0], ["Bi", "4i", 0.3451, 0, 0.7483]]}}, "values": {"formation_energy_eV_per_atom": 0.049, "energy_above_hull_meV_per_atom": 67, "cohesive_energy_eV_per_atom": 2.62, "band_gap_eV": 0.0, "states_at_fermi_level_per_eV_per_atom": 0.44, "unenhanced_sommerfeld_coefficient_mJ_per_K2_per_mol_of_atoms": 1.03, "density_g_per_cm3": 8.01, "volume_Å3_per_atom": 27.1, "magnetic_order": "none", "formation_energy_with_spin_orbit_eV_per_atom": 0.049, "band_gap_with_spin_orbit_eV": 0.0, "states_at_fermi_level_with_spin_orbit_per_eV_per_atom": 0.44, "dimensions_of_bonding": 3, "is_polar": false, "nearest_neighbours_Å": {"In–In": 3.07, "In–Bi": 3.11, "In–Ga": 3.13}, "neighbours": {"In1": "1 Ga at 3.13 Å, 7 In at 3.17 to 3.70 Å and 2 Bi at 3.28 Å", "In2": "5 In (2 at 3.07, 2 at 3.19 and 1 at 3.50 Å), 2 Bi at 3.11 and 3.55 Å and 2 Ga at 3.15 Å", "In3": "3 Bi (2 at 3.12 and 1 at 3.33 Å) and 6 In at 3.17 to 3.50 Å", "Ga": "6 In (2 at 3.13 and 4 at 3.15 Å) and 4 Bi at 3.29 Å", "Bi": "7 In at 3.11 to 3.55 Å and 2 Ga at 3.29 Å"}, "lowest_mixture_of_other_formulas": [{"formula": "InBi", "space_group": "F-43m", "share_of_atoms": 0.444, "formation_energy_eV_per_atom": -0.04, "structure_is_from": "the Materials Project"}, {"formula": "In", "share_of_atoms": 0.444}, {"formula": "Ga", "share_of_atoms": 0.111}], "energy_above_that_mixture_meV_per_atom": 67}, "notes_on_the_results": {"notes": ["DFT reaches this structure both by itself and after a learned potential has taken the relaxation's first steps. No distortion of lower symmetry was looked for, except any that an order of spins or orbitals brings, so the crystal may be unstable against one.", "The crystal's relaxation moved far from the starting structure.", "The InBi in the mixture lies 13 meV per atom below a measured form, which is in space group P4/nmm (COD 9008957).", "No lower state came from starting with parallel or opposed spins."], "on_the_method": {"known_error": "On compounds with a large volume per atom in our tests, it missed measured formation enthalpies by 0.06 eV per atom and volumes by 1.7% on average. Its competing phases and elements may have used any of our builds. Put on one zero, their energies agreed within 0.13 meV per atom in nine of ten, but about one magnetic run in fifty ended in another state."}}, "run_times": {"relaxation_and_ground_state": ["The learned potential PET-MAD, first guess at the structure, which DFT may not use (9 atoms): 11 s on 4 vCPUs (AMD EPYC).", "r²SCAN+rVV10 single point, 3 runs (9 atoms): from 12 s (160 k-points, light settings) to 14 s (45 k-points, spin-polarised) on 4 vCPUs (AMD EPYC), summing to 39 s.", "r²SCAN+rVV10 single point, 8 runs (light settings): from 5 s (9 atoms, 160 k-points, spin-polarised) to 22 s (18 atoms, 96 k-points, spin-polarised) on 16 vCPUs (AMD EPYC), summing to 97 s.", "r²SCAN+rVV10 relaxation, 7 runs (9 atoms): from 9 s (72 k-points, 5 steps) to 67 s (432 k-points, 13 steps) on 16 vCPUs (AMD EPYC), summing to 3.4 min.", "r²SCAN+rVV10 single point with band energies (9 atoms, 180 k-points, bands at 239 k-points): 16 s on 16 vCPUs (AMD EPYC).", "r²SCAN+rVV10 single point with density of states (9 atoms, 108 k-points, 864-point k-mesh for the density of states): 11 s on 16 vCPUs (AMD EPYC).", "r²SCAN+rVV10+SOC single point with density of states (9 atoms, 108 k-points, 864-point k-mesh for the density of states): 42 s on 16 vCPUs (AMD EPYC).", "Together these used 1.7 vCPU-hours."]}}